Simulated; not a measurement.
{"formula": "C3H6P2O3", "space_group": "Pmn2_1", "property": "orbital make-up of the electronic states", "method": {"name": "r²SCAN+rVV10, with Löwdin's projections of the states", "program": "our DFT code", "known_error": "In our tests on 61 crystals, our DFT code and VASP agreed within 0.05 eV on a centre and 1 point on a share nine times in ten, but another choice of orbitals often changes a share by 10 to 60% of itself, and typically moves a centre by 0.1 eV, or by 0.3 for an early metal's d and 0.7 for a metal's p."}, "notes": ["Our DFT code projects the states on free atoms' orbitals, made orthogonal by Löwdin's method, and our own script averages over energy, so counts and shares are approximate.", "A shell's centre is the mean energy of the middle 80% of its filled states, over all its element's atoms, and its marks are the means around their 10% and 90% points. Its count includes its share of the bonds, so a formally empty shell has one too.", "Energies are from the valence-band top, and states are counted down to −12 eV. A shell may have gaps between its marks, so its centre is a mean and needn't be a level. Weight in a distant band can pull a mark far out, and the centre too.", "The shares of the highest filled and the lowest empty state are means over any states that are degenerate with them. Those within 0.3 eV can differ, since a flatter band nearby can outweigh that state.", "The rest of the states lies in shells that aren't named, such as most elements' outer s, or in no orbital, as between the atoms.", "The remaining notes are on the crystal's structure and ground state.", "In a crystal of molecules, the gap in r²SCAN+rVV10 was typically 35 to 45% narrower than by G₀W₀ in our tests."], "caution": "Some of these results are doubtful; see the notes after them.", "values": {"filled_shells": {"C 2p": {"electrons_per_atom": 3.0, "centre_eV": -5.09, "lower_mark_eV": -8.2, "upper_mark_eV": -1.3}, "H 1s": {"electrons_per_atom": 0.7, "centre_eV": -5.85, "lower_mark_eV": -11.8, "upper_mark_eV": -1.2}, "P 3p": {"electrons_per_atom": 2.4, "centre_eV": -2.74, "lower_mark_eV": -9.1, "upper_mark_eV": -0.1}, "O 2p": {"electrons_per_atom": 4.7, "centre_eV": -4.04, "lower_mark_eV": -9.0, "upper_mark_eV": -0.8}}, "shares_within_0.3_eV_of_the_valence_band_top_percent": {"P 3p": 52, "O 2p": 18, "C 2p": 7, "the rest": 23}, "shares_within_0.3_eV_of_the_conduction_band_bottom_percent": {"P 3p": 37, "C 2p": 15, "O 2p": 6, "H 1s": 6, "the rest": 36}, "shares_of_the_highest_filled_state_percent": {"P 3p": 51, "O 2p": 17, "C 2p": 7, "the rest": 24}, "shares_of_the_lowest_empty_state_percent": {"P 3p": 40, "C 2p": 13, "O 2p": 6, "H 1s": 5, "the rest": 35}}, "structure": {"cell": {"a": 8.258, "b": 5.699, "c": 6.276}, "sites": [["C", "2a", 0, 0.011, 0], ["C", "4b", 0.1682, 0.3865, 0.1708], ["H", "4b", 0.1074, 0.9419, 0.9203], ["H", "4b", 0.1752, 0.5739, 0.2042], ["H", "4b", 0.2176, 0.668, 0.5976], ["P", "2a", 0, 0.0935, 0.423], ["P", "2a", 0, 0.3346, 0.9816], ["O", "2a", 0, 0.9195, 0.217], ["O", "4b", 0.1533, 0.2636, 0.3727]], "relaxed_in": "r²SCAN+rVV10", "starting_structure": "a measured one from the Crystallography Open Database"}, "ground_state": {"method": "r²SCAN+rVV10", "program": "our DFT code", "energy_above_hull_meV_per_atom": 326, "magnetic_order": "none"}, "notes_on_the_results": {"notes": ["What a shell has below the lowest energy that is counted, as in the 2s bands of N, O and F, is left out, so its count can be short. That limit may run through a band here, so the marks and centres of H 1s may depend on it.", "The remaining notes are on the crystal's structure and ground state.", "Its volume ends 5% smaller than in the measured structure from which it began. The calculation leaves out thermal and zero-point expansion."]}, "run_times": {"this_property": ["Our DFT code, r²SCAN+rVV10 single point with density of states (28 atoms, 60 k-points, 630-point k-mesh for the density of states): 36 s on 16 vCPUs (Intel Xeon)."]}}